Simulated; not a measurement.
{"formula": "SrSO4", "space_group": "Pnma", "property": "relaxed structure and ground state", "method": {"name": "optB88-vdW", "program": "VASP 6.6.1", "in_general": "The crystal is relaxed with density functional theory in VASP, a plane-wave PAW code, using optB88-vdW, a nonlocal van der Waals functional, with spin. DFT starts from a learned potential's guess (PET-MAD or PET-OMat) where that lies near the starting structure, and from the starting structure too where the guess goes far. A few collinear magnetic orders are tried wherever a moment survives, and the relaxation keeps the starting symmetry unless such an order lowers it. All this is at 0 K, for perfectly ordered crystals, without zero-point energy, spin–orbit coupling or a Hubbard U. VASP gives the energies, forces and stresses, and our own optimiser moves the atoms and the cell, with the stress corrected for the finite cutoff."}, "values": {"volume_Å3_per_atom": 12.91, "density_g_per_cm3": 3.94, "formation_energy_eV_per_atom": -2.384, "band_gap_eV": 6.12, "least_direct_gap_eV": 6.18, "magnetic_order": "none"}, "structure": {"cell": {"a": 8.371, "b": 5.368, "c": 6.894}, "sites": [["Sr", "4c", 0.1831, 0.25, 0.1578], ["S", "4c", 0.0633, 0.25, 0.6842], ["O", "4c", 0.1974, 0.25, 0.5419], ["O", "4c", 0.4051, 0.25, 0.9107], ["O", "8d", 0.0783, 0.0234, 0.8118]], "relaxed_in": "optB88-vdW", "starting_structure": "a measured one from the Crystallography Open Database", "before_relaxation": {"space_group": "Pnma", "cell": {"a": 8.355, "b": 5.346, "c": 6.867}, "sites": [["Sr", "4c", 0.1839, 0.25, 0.1582], ["S", "4c", 0.062, 0.25, 0.685], ["O", "4c", 0.1929, 0.25, 0.5418], ["O", "4c", 0.4048, 0.25, 0.9077], ["O", "8d", 0.0778, 0.0256, 0.8107]]}}, "measured": ["Measured at an unlisted temperature: a = 8.355 Å, b = 5.346 Å and c = 6.867 Å (Jacobsen et al., The Canadian Mineralogist 36, 1053, 1998; COD 9004483). The relaxed volume is 1.0% larger. In the measured cell, the relaxed fractional coordinates put every atom within 0.04 Å of its measured place."], "notes_on_the_results": {"notes": ["Relaxed SrSO₄: space group Pnma, 24 atoms in the primitive cell, 12.91 Å³ per atom, 3.94 g/cm³", "Neighbours: Sr has 10 O at 2.52 to 2.97 Å [2 more O at 3.28 Å]. S has 4 O (1 at 1.48, 1 at 1.49 and 2 at 1.51 Å). O1 has 1 S at 1.49 Å and 3 Sr (1 at 2.65 and 2 at 2.97 Å). O2 has 1 S at 1.48 Å and 1 Sr at 2.52 Å. O3 has 1 S at 1.51 Å and 3 Sr (1 at 2.64, 1 at 2.70 and 1 at 2.82 Å).", "Formation energy: −2.384 eV per atom, from fcc Sr (space group Fm-3m), orthorhombic S₈ (space group Fddd) and O₂ molecules.", "Magnetism: no moments survive from a start with parallel spins.", "Band gap (optB88-vdW): 6.12 eV, indirect, from a point near k = (0, 0, 0.3) to Γ. At their nearest, the two edges' k-points lie 0.27 Å⁻¹ apart. The least direct gap is 6.18 eV, at Γ. Here k is in the reciprocal axes of the conventional cell."]}, "run_times": {"this_calculation": ["VASP, optB88-vdW single point, 2 runs (24 atoms): 82 s (24 k-points, spin-polarised, light settings) and 2.3 min (72 k-points) on 32 vCPUs (AMD EPYC).", "The learned potential PET-OMat, finite-difference Hessian to precondition DFT's relaxation (24 atoms): 11 s on 4 vCPUs (AMD EPYC).", "VASP, optB88-vdW relaxation (24 atoms, 24 k-points, 3 steps): 2.7 min on 32 vCPUs (AMD EPYC).", "VASP, optB88-vdW single point with band energies (24 atoms, 36 k-points, bands at 94 k-points): 3.8 min on 32 vCPUs (Intel Xeon).", "Together these used 5.5 vCPU-hours."]}}